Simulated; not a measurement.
{"formula": "Cu2CdSnSe2S2", "space_group": "Fmm2", "property": "surface energy and band edges", "of": {"face": "(1 0 0)", "terminations": ["CdSnS2, with Cu2Se2 at 2.02 Å beneath it as cut", "Cu2Se2, with CdSnS2 at 2.02 Å beneath it as cut"]}, "method": {"name": "r²SCAN on a slab, with HSE06 for the band edges that are marked so", "program": "dft", "known_error": "In our tests on ten faces, ionisation energies were on average 0.4 eV off in HSE06 and 0.8 in r²SCAN, and up to 1.1 and 1.7 too low (MgO), and seven faces' affinities 0.3 and 0.4 eV off on average, and up to 0.9 and 1.2; the surface energy is untested."}, "notes": ["The band edges given are the crystal's own.", "The surface stress is rough: in our test on one face of a metal, it went from 0.8 to 1.9 N/m with the mesh and the thickness.", "The cut breaks 4.4 Cu–S (2.30 Å), 2.2 Cd–Se (2.64 Å) and 2.2 Sn–Se (2.56 Å) bonds per nm², for the two new faces together.", "The slab's two sides differ, so its energy and stress are their means, and any pair of numbers is in the order of the terminations.", "The slab is bare and stoichiometric. A learned potential (PET-OMat) chose its cut and starting positions, from which r²SCAN relaxed it, with its middle held. A reconstruction may have been missed.", "The values leave out spin–orbit coupling.", "The remaining notes are on the crystal's structure and ground state.", "r²SCAN puts Cu's and Ag's filled d levels too high, so such a compound's gap is typically 0.6 to 1.1 eV too narrow, and can close."], "caution": "Some of these results are doubtful; see the notes after them.", "values": {"mean_surface_energy_J_per_m2": 0.47, "ionisation_energy_eV": [5.11, 5.6], "electron_affinity_eV": [4.92, 5.41], "ionisation_energy_hse06_eV": [5.37, 6.17], "electron_affinity_hse06_eV": [4.51, 5.31], "work_function_eV": [5.13, 5.62], "mean_tensile_surface_stress_averaged_over_directions_N_per_m": 0.7, "outer_atoms_move_out_from_slab_middle_A": [{"Cd": -0.38, "Sn": 0.36, "S": -0.04}, {"Se": {"least": 0.09, "greatest": 0.28}, "Cu": -0.6}]}, "structure": {"cell": {"a": 8.08, "b": 8.071, "c": 11.194}, "sites": [["Cu", "8b", 0.25, 0.25, 0], ["Cd", "4a", 0, 0, 0.2282], ["Sn", "4a", 0, 0, 0.7345], ["Se", "8d", 0.2464, 0, 0.8776], ["S", "8c", 0, 0.2393, 0.5976]], "relaxed_in": "r²SCAN", "starting_structure": "a calculated one from the Open Quantum Materials Database", "slab": {"atoms": 40, "thickness_A": 20.2, "surface_cell": {"a": 6.9, "b": 6.9, "gamma": 108.4}}}, "ground_state": {"method": "r²SCAN", "program": "dft", "energy_above_hull_meV_per_atom": 20, "magnetic_order": "none"}, "notes_on_the_results": {"notes": ["The slab has no gap, because its faces have states of their own or charge passes between them. Moments or a larger reconstruction could open a gap and lower the energy.", "HSE06 was run on a mesh that is coarse for a slab with no gap, so its band edges are less sure."]}, "run_times": {"this_property": ["The learned potential PET-OMat, first guess at the structure, which DFT may not use (8 atoms): 6 s on 4 vCPUs (Intel Xeon).", "The learned potential PET-OMat, screening and relaxations of candidate slabs, 4 runs (at most 128 atoms): from 45 s (1 face) to 4.3 min (13 faces) on 16 vCPUs, summing to 7.2 min.", "r²SCAN single point, 16 runs: from 26 s (32 atoms, 25 k-points, cell with vacuum) to 1.9 min (48 atoms, 56 k-points, cell with vacuum) on 16 vCPUs (AMD EPYC), summing to 16 min.", "r²SCAN single point, 6 runs: from 15 s (8 atoms, 225 k-points) to 34 s (24 atoms, 9 k-points, cell with vacuum) on 4 vCPUs (AMD EPYC), summing to 2.4 min.", "r²SCAN relaxation in a fixed cell, 6 runs (cell with vacuum): from 24 s (24 atoms, 16 k-points, 5 steps) to 1.8 min (40 atoms, 36 k-points, 6 steps) on 16 vCPUs (AMD EPYC), summing to 5.6 min.", "HSE06 single point with band energies, 2 runs (8 atoms, 75 k-points): 18 s (bands at 2 k-points) and 26 s (bands at 4 k-points) on 16 vCPUs (AMD EPYC).", "HSE06 single point, 3 runs: from 18 s (8 atoms, 75 k-points) to 86 s (24 atoms, 9 k-points, cell with vacuum) on 16 vCPUs (AMD EPYC), summing to 3.1 min.", "r²SCAN single point with band energies, 2 runs (8 atoms, bands at 1 k-point): 9 s (75 k-points) and 11 s (5×5×5 k-mesh) on 4 vCPUs (AMD EPYC).", "Together these used 8.9 vCPU-hours.", "These runs were for 4 cuts of its faces together."]}}